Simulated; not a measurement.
{"formula": "V5MoCr6", "space_group": "Cmmm", "property": "relaxed structure and formation energy", "method": {"name": "r²SCAN", "program": "dft", "known_error": "On magnetic metals in our tests, it missed measured formation enthalpies by 0.08 eV per atom and volumes by 2% on average. Its competing phases and elements may have used any of our builds. Put on one zero, their energies agreed within 0.13 meV per atom in nine of ten, but about one magnetic run in fifty ended in another state."}, "notes": ["A learned potential took the relaxation's first steps, and DFT finished it. No distortion of lower symmetry was looked for, except any that an order of spins or orbitals brings, so the crystal may be unstable against one.", "The hull is built from a list of measured and predicted phases of these elements, in the same method. Most of those were relaxed by a learned potential and then loosely by DFT, which in a few left the potential's cell as it was.", "In our tests the cohesive energies of 22 transition metals missed by 0.4 eV per atom on average, and a compound carries its elements' errors in proportion.", "The states at the Fermi level are averaged over about 0.1 eV.", "A label such as V1 counts that element's sites, in the structure's order.", "The formation energy is relative to bcc V, bcc Mo and antiferromagnetic bcc Cr.", "Our list of phases has no other structure of this formula, so none was compared.", "r²SCAN puts the magnetic metals Cr, Fe and Co too low in energy beside many of their compounds, so one that has been made can seem unstable, most of all where that element is among its competing phases. In our tests, the formation energies of CoSb, Co₂P, Zr₂Co, HfCo₂, FeGe, FeSi and Cr₃Si lay about 0.1 to 0.2 eV per atom above measured ones, but those of Pt's alloys with Cr or Fe (CrPt₃, FePt, FePt₃ and Fe₃Pt) lay about as far below.", "r²SCAN can give a metal moments that are too large, or that the real one lacks, and can choose the wrong order."], "structure": {"cell": {"a": 4.181, "b": 12.54, "c": 5.915}, "sites": [["V", "2a", 0, 0, 0], ["V", "4i", 0, 0.3331, 0], ["V", "4j", 0, 0.3301, 0.5], ["Mo", "2d", 0, 0, 0.5], ["Cr", "4l", 0, 0.5, 0.2487], ["Cr", "8n", 0, 0.1671, 0.2485]], "relaxed_in": "r²SCAN", "before_relaxation": {"source": "a calculated one from the Alexandria database", "space_group": "Cmmm", "cell": {"a": 4.138, "b": 12.467, "c": 5.868}, "sites": [["V", "2a", 0, 0, 0], ["V", "4i", 0, 0.3333, 0], ["V", "4j", 0, 0.3312, 0.5], ["Mo", "2d", 0, 0, 0.5], ["Cr", "4l", 0, 0.5, 0.2463], ["Cr", "8n", 0, 0.1679, 0.2485]]}}, "values": {"formation_energy_eV_per_atom": 0.034, "energy_above_hull_meV_per_atom": 66, "cohesive_energy_eV_per_atom": 4.13, "band_gap_eV": 0.0, "states_at_fermi_level_per_eV_per_atom": 0.85, "unenhanced_sommerfeld_coefficient_mJ_per_K2_per_mol_of_atoms": 2.01, "density_g_per_cm3": 7.1, "volume_Å3_per_atom": 12.92, "magnetic_order": "ferrimagnetic", "kind_of_order_is_decided_in_this_method": true, "net_moment_μB_per_formula_unit": 3.35, "dimensions_of_bonding": 3, "is_polar": false, "nearest_neighbours_Å": {"V–Cr": 2.53, "Mo–Cr": 2.57}, "neighbours": {"V1": "8 Cr at 2.56 Å, 2 Mo at 2.96 Å and 4 V at 2.96 Å", "V2": "8 Cr (2 at 2.55 and 6 at 2.56 Å) and 6 V (2 at 2.95 and 4 at 2.96 Å)", "V3": "8 Cr (2 at 2.53, 4 at 2.57 and 2 at 2.60 Å), 4 V (2 at 2.90 and 2 at 2.96 Å) and 2 Mo at 2.98 Å", "Mo": "8 Cr at 2.57 Å and 6 V (2 at 2.96 and 4 at 2.98 Å)", "Cr1": "6 V (4 at 2.56 and 2 at 2.60 Å), 2 Mo at 2.57 Å and 6 Cr (1 at 2.94, 4 at 2.96 and 1 at 2.97 Å)", "Cr2": "7 V at 2.53 to 2.57 Å, 1 Mo at 2.57 Å and 6 Cr at 2.94 to 2.97 Å"}, "lowest_mixture_of_other_formulas": [{"formula": "Cr", "share_of_atoms": 0.5}, {"formula": "V14Mo", "space_group": "P-1", "share_of_atoms": 0.35, "formation_energy_eV_per_atom": -0.04, "structure_is_from": "our own calculations"}, {"formula": "V3Mo2", "space_group": "R-3m", "share_of_atoms": 0.15, "formation_energy_eV_per_atom": -0.121, "structure_is_by_analogy": true}], "energy_above_that_mixture_meV_per_atom": 66}, "run_times": {"relaxation_and_ground_state": ["The learned potential PET-OMat, first guess at the structure, which DFT may not use (12 atoms): 10 s on 4 vCPUs (AMD EPYC).", "r²SCAN single point (12 atoms, 72 k-points, spin-polarised): 57 s on 4 vCPUs (AMD EPYC).", "r²SCAN single point (12 atoms, 270 k-points, spin-polarised, light settings): 38 s on 16 vCPUs (AMD EPYC).", "r²SCAN relaxation, 8 runs: from 13 s (12 atoms, 270 k-points, 6 steps) to 1.8 min (24 atoms, 280 k-points, spin-polarised, 4 steps) on 16 vCPUs (AMD EPYC), summing to 7.4 min.", "r²SCAN single point, 2 runs (12 atoms): 20 s (320 k-points, light settings) and 32 s (560 k-points) on 4 vCPUs (AMD EPYC).", "r²SCAN single point, 85 runs (spin-polarised): from 9 s (12 atoms, 270 k-points, light settings) to 61 s (24 atoms, 280 k-points) on 16 vCPUs (AMD EPYC), summing to 29 min.", "r²SCAN relaxation (12 atoms, 270 k-points, spin-polarised, 6 steps): 5.8 min on 16 vCPUs (AMD EPYC).", "r²SCAN single point with band energies (12 atoms, 560 k-points, bands at 244 k-points, spin-polarised): 38 s on 16 vCPUs (AMD EPYC).", "Together these used 12 vCPU-hours."]}}